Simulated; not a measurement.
{"formula": "GaV4Se8", "space_group": "C2", "property": "relaxed structure and ground state", "method": {"name": "PBE0", "program": "dft", "in_general": "The crystal is relaxed with density functional theory in a plane-wave PAW code, using PBE0, a hybrid functional with a quarter of exact exchange, with spin. DFT starts from a learned potential's guess (PET-MAD or PET-OMat) where that lies near the starting structure, and from the starting structure too where the guess goes far. A few collinear magnetic orders are tried wherever a moment survives, and the relaxation keeps the starting symmetry unless such an order lowers it. All this is at 0 K, for perfectly ordered crystals, without zero-point energy, spin–orbit coupling, a Hubbard U or long-range dispersion forces. Here r²SCAN relaxes each crystal first and searches its magnetic orders. PBE0 then relaxes it again on a coarser k-mesh, and its energy is corrected to the usual mesh by the change that r²SCAN shows between the two. In HSE06, where we tested it, that leaves an error of about 2 meV per atom in an insulator, and up to 20 in a metal. Where both functionals give a crystal no moments and a gap of over 0.15 eV, and r²SCAN shows that the coarser mesh displaces its structure, that is corrected in the same way."}, "caution": "Some of these results are doubtful; see the notes after them.", "structure": {"cell": {"a": 10.215, "b": 10.378, "c": 10.383, "beta": 90.18}, "sites": [["Ga", "4c", 0.2459, 0, 0.2498], ["V", "4c", 0.1407, 0.3928, 0.3592], ["V", "4c", 0.1445, 0.6056, 0.1415], ["V", "4c", 0.1467, 0.8805, 0.8658], ["V", "4c", 0.148, 0.1165, 0.6343], ["Se", "4c", 0.1128, 0.1396, 0.384], ["Se", "4c", 0.1129, 0.8593, 0.1165], ["Se", "4c", 0.116, 0.6299, 0.8881], ["Se", "4c", 0.1169, 0.368, 0.6127], ["Se", "4c", 0.1182, 0.3704, 0.1242], ["Se", "4c", 0.1183, 0.628, 0.3775], ["Se", "4c", 0.1192, 0.8803, 0.6296], ["Se", "4c", 0.122, 0.121, 0.8721]], "relaxed_in": "PBE0", "starting_structure": "a measured one from the Crystallography Open Database", "before_relaxation": {"space_group": "F-43m", "cell": {"a": 10.135}, "sites": [["Ga", "4a", 0, 0, 0], ["V", "16e", 0.3966, 0.3966, 0.3966], ["Se", "16e", 0.1363, 0.1363, 0.1363], ["Se", "16e", 0.6322, 0.6322, 0.6322]]}}, "values": {"volume_Å3_per_atom": 21.17, "density_g_per_cm3": 5.46, "band_gap_eV": 1.56, "least_direct_gap_eV": 1.56, "magnetic_order": "ferromagnetic", "net_spin_moment_μB_per_formula_unit": 7.0, "largest_atomic_spin_moment_μB": 1.79}, "measured": ["Measured at an unlisted temperature, in space group F-43m: a = 10.135 Å (Haeuseler et al., International Journal of Inorganic Materials 3, 409, 2001; COD 1526225). The relaxed volume is 5.7% larger. The relaxed crystal is less symmetric than the measured one: its cell's shape differs by strains of up to 1.1%, and its atoms are displaced by up to 0.21 Å. The measured crystal has half as many atoms in its primitive cell."], "notes_on_the_results": {"notes": ["Relaxed GaV₄Se₈: space group C2, which is within 0.1 Å of space group C222_1, 26 atoms in the primitive cell, 21.17 Å³ per atom, 5.46 g/cm³", "The crystal began in space group F-43m with 13 atoms in the primitive cell, and lost some of that symmetry.", "Neighbours: Ga has 4 Se (2 at 2.42 and 2 at 2.43 Å) [GaSe₄ tetrahedron]. V1 and V2 have 6 Se at 2.39 to 2.69 Å and 3 V at 3.15 to 3.20 Å [VSe₆ octahedron, uneven bonds, angles 77 to 100°]. V3 and V4 have 6 Se at 2.39 to 2.68 Å and 2 V at 3.15 to 3.20 Å [VSe₆ octahedron, uneven bonds, angles 78 to 100°]. Se1, Se2, Se3 and Se4 have 1 Ga at 2.42 to 2.43 Å and 3 V at 2.63 to 2.69 Å. Se5, Se6, Se7 and Se8 have 3 V at 2.39 to 2.51 Å.", "Formation energy: −1.065 eV per atom, from α-Ga (space group Cmce), bcc V (space group Im-3m) and trigonal Se (space group P3_121).", "Magnetism: ferromagnetic, with a net moment of 7.00 μB per formula unit (μ₀M = 0.296 T). The moments within atomic spheres, whose radii are about 0.4 of each atom's shortest bond and so grow with it, are V2 1.70, V4 1.75, V3 1.79, V1 1.76, Se2 −0.09, Se4 −0.08, Se3 −0.08, Se1 −0.09, Se7 −0.16, Se5 −0.17, Se6 −0.18, Se8 −0.18 μB. r²SCAN's lowest order has no gap, so the orders were also searched in r²SCAN with a U, and its best with opposed spins was then relaxed in PBE0 too. In PBE0 that lies 8.9 meV per V above parallel spins. In r²SCAN itself, the best order with opposed spins lies 11.3 meV per V above parallel spins. The parallel state has little or no gap there.", "PBE0 began from r²SCAN's result, and ran on a coarser k-mesh. r²SCAN makes this crystal a metal, unlike PBE0, so it can't correct the energy for that mesh, which may leave it off by a few meV per atom.", "r²SCAN had relaxed the crystal to 20.42 Å³ per atom.", "Band gap (PBE0): 1.56 eV, direct, at Γ. Both edges belong to the minority spin. On this structure r²SCAN has no gap."]}, "run_times": {"this_calculation": ["r²SCAN single point, 9 runs: from 11 s (13 atoms, 32 k-points, spin-polarised) to 54 s (26 atoms, 16 k-points, spin-polarised) on 4 vCPUs (AMD EPYC), summing to 4.1 min.", "r²SCAN single point, 11 runs (spin-polarised): from 15 s (13 atoms, 432 k-points) to 7.5 min (26 atoms, 192 k-points) on 16 vCPUs, summing to 17 min.", "r²SCAN relaxation, 3 runs (spin-polarised): from 16 s (13 atoms, 6×6×6 k-mesh, 6 steps) to 95 s (26 atoms, 72 k-points, 10 steps) on 16 vCPUs (AMD EPYC), summing to 2.5 min.", "r²SCAN single point (13 atoms, 5×5×5 k-mesh, spin-polarised, light settings): 49 s on 4 vCPUs (AMD EPYC).", "r²SCAN+U single point, 3 runs (13 atoms, 4×4×4 k-mesh): from 7 s (light settings) to 2.2 min (spin-polarised) on 4 vCPUs (AMD EPYC), summing to 2.8 min.", "r²SCAN+U search for the lowest filling of the orbitals, 2 runs (spin-polarised, light settings): 27 s (26 atoms, 4 k-points) and 88 s (13 atoms, 2×2×2 k-mesh) on 4 vCPUs (AMD EPYC).", "r²SCAN+U single point, 12 runs (spin-polarised): from 21 s (13 atoms, 4×4×4 k-mesh, light settings) to 55 s (13 atoms, 4×4×4 k-mesh) on 4 vCPUs (AMD EPYC), summing to 7.7 min.", "r²SCAN+U single point, 2 runs (26 atoms, spin-polarised): 50 s (108 k-points) and 2.6 min (32 k-points, light settings) on 16 vCPUs (AMD EPYC).", "PBE0 single point (13 atoms, 32 k-points, spin-polarised): 95 s on 16 vCPUs (AMD EPYC).", "PBE0 single point, 4 runs (26 atoms, spin-polarised): from 1.8 min to 8.8 min (both of those: 16 k-points) on 32 vCPUs, summing to 18 min.", "PBEsol+U single point, 11 runs (spin-polarised): from 7 s (13 atoms, 2×2×2 k-mesh) to 7.8 min (26 atoms, 4 k-points) on 4 vCPUs (AMD EPYC), summing to 16 min.", "PBEsol+U single point (26 atoms, 4 k-points, spin-polarised): 2.4 min on 16 vCPUs (Intel Xeon).", "PBEsol+U search for the lowest filling of the orbitals, 4 runs (spin-polarised, light settings): from 70 s (13 atoms, 2×2×2 k-mesh) to 20 min (26 atoms, 4 k-points) on 4 vCPUs (AMD EPYC), summing to 51 min.", "PBEsol+U single point, 15 runs (spin-polarised): from 6 s (13 atoms, 2×2×2 k-mesh) to 30 s (26 atoms, 4 k-points) on 4 vCPUs (AMD EPYC), summing to 4.4 min.", "PBE0 single point (13 atoms, 32 k-points, spin-polarised): 3.4 min on 16 vCPUs (AMD EPYC).", "PBE0 single point, 3 runs (26 atoms, 16 k-points, spin-polarised): 8.4 to 25 min each on 32 vCPUs, summing to 44 min.", "PBEsol+U single point, with its SCF unconverged (26 atoms, 4 k-points, spin-polarised): 2.0 min on 4 vCPUs (AMD EPYC).", "PBE0 relaxation, 2 runs (26 atoms, 16 k-points, spin-polarised): 47 min (6 steps) and 7.8 h (14 steps) on 32 vCPUs (Intel Xeon).", "PBE0 relaxation (13 atoms, 32 k-points, spin-polarised, 5 steps): 2.2 min on 16 vCPUs (AMD EPYC).", "PBE0 relaxation (26 atoms, 16 k-points, spin-polarised, 7 steps): 30 min on 32 vCPUs (Intel Xeon).", "r²SCAN single point with band energies, 3 runs (26 atoms, 192 k-points, spin-polarised): from 3.4 min (bands at 14 k-points) to 9.7 min (bands at 149 k-points) on 16 vCPUs (Intel Xeon), summing to 16 min.", "PBE0 single point with band energies (26 atoms, 30 k-points, bands at 4 k-points, spin-polarised): 8.0 min on 32 vCPUs (Intel Xeon).", "Together these used 347 vCPU-hours."]}}